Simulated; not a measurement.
{"title": "Neutral ligand's displacement, on α-cristobalite SiO₂(101) with 4.9 single silanols per nm²: a surface O displaces CO from Cr(CO)₆", "sort": "neutral ligand's displacement", "process": "Steps of this sort occur in a precursor's half-cycle of atomic layer deposition. These molecules and this surface are one of many combinations that were calculated for comparison, and need not be a working process.", "equation": "Cr(CO)₆ → Cr(CO)₅* + CO", "notation": "A star marks what is bound to the surface. CO is carbonyl.", "surface": "α-cristobalite SiO₂(101) with 4.9 single silanols per nm²", "molecules": ["Cr(CO)₆, hexacarbonylchromium", "CO, carbon monoxide"], "series": [{"series": "on several surfaces: a surface X displaces CO from Cr(CO)₆", "what_changes": "the surface", "here": "α-cristobalite SiO₂(101) with 4.9 single silanols per nm²"}, {"series": "on α-cristobalite SiO₂(101) with 4.9 single silanols per nm²: a surface O displaces CO from M(CO)₆", "what_changes": "the central atom M", "here": "Cr"}], "method": {"slab": "The slab was cut from the bulk crystal, with two sheets of tetrahedra. Its lowest layers are held at the bulk's places, and their cut bonds are capped with H. Its top was annealed with the learned potential PET-MAD-S 1.6, and r²SCAN+rVV10 then chose among several forms. The cell has r²SCAN+rVV10's own lattice constants. For this record DFT relaxed all but the 40 held atoms of the slab's 112 (Si₃₂H₁₆O₆₄), in a periodic cell of 12.86 by 12.86 Å at 99° (1.63 nm²) that is 27.5 Å high.", "dft": "Plane-wave PAW DFT in our DFT code, with a cutoff of 540 eV (around which the plane waves fade out), the Γ point alone, Gaussian smearing of 0.01 eV and a dipole correction. Each gas is one molecule in a box, at the same cutoff. Structures were converged on r²SCAN+rVV10's own forces, to 0.03 eV/Å unless a doubt says otherwise, by our optimiser, in which a learned potential only chooses the next point. Each energy is then a single point with a search for lower electronic states, magnetic ones included. The values in HSE06-D3(BJ), rev-vdW-DF2, RPBE and ωB97M-V are such single points on r²SCAN+rVV10's structures, and not those methods' own minima or saddles. RPBE has no dispersion term, so can put a state that dispersion binds, as it does a large adsorbed molecule, far too high.", "search": "Paths were searched with the potential PET-MAD (PET-MAD-S 1.6, learned from r²SCAN without spin), with D3(BJ) added. From 12 choices of reacting atoms it relaxed 224 poses with the bonds half made, tried to climb from 32 of them to saddles, and drove the bonds from 20 other starts, and found 38 paths, repeats included. The choices were of these sorts: at an OH bonded to one Si; at an O atom bonded to two Si. A second learned potential made 160 further searches for saddles and relaxed 200 poses of the adsorbed gas. 6 of the lowest paths were then tried in DFT. The record gives one that runs downhill from the gas if there is one, and otherwise the lowest, preferring those without side reactions. Each saddle has a negative curvature in DFT, and was followed down on both sides. A lower path, or another reaction altogether, may exist. Any barrier between the gas and the path's start wasn't searched for in DFT.", "zero_point_terms": "They are harmonic, from the vibrations of 16 atoms at and around the reacting bonds, with all the others held. Each is for r²SCAN+rVV10's own states, and needn't suit a method whose value is between others.", "warnings": "The optimiser's points go through the program's interface for dynamics, which can warn of a trajectory's energy whenever the search jumps to an unrelated structure. A real change of electronic state at a given structure shows against its single point, and is then listed as a doubt."}, "known_errors": ["This sort of step hasn't been checked against measurements. Where 17 of our saddles' energies from the gas were set against experiments, mostly for small molecules on silicon and metals, r²SCAN+rVV10 was off by 0.38 eV on average (70% of their mean size), and too low in 16. On the same structures the error was 0.30 eV (55%) in rev-vdW-DF2, 0.28 eV (51%) in RPBE.", "In 97 random steps of this kind, searched with one potential, a second search with twice the tries found a path more than 0.1 eV lower, or one with no barrier, in 16, where barriers averaged 0.9 eV. Three slower ones hadn't ended, and neither search can find a mechanism that wasn't among its routes.", "On our structures, mostly of non-metals, VASP's single points repeated 133 of r²SCAN+rVV10's barriers to 0.008 eV on average (1% of their mean size), and 159 reaction energies to 0.012 eV (1%). A finer k-mesh moved such values by under 0.01 eV on average (under 1%), and by 0.17 eV at most.", "Energies are electronic ones, extrapolated to no smearing, with no zero-point, thermal or entropy terms and no spin–orbit coupling. They hold for this slab and coverage, and the slab's size wasn't varied for this case."], "reacting_bonds": {"site_and_mechanism": "at an OH bonded to one Si", "bonds_to_form": ["Cr113–O105"], "bonds_to_break": ["Cr113–C118"]}, "outcome": "One saddle was found on the path.", "values": [{"quantity": "barrier", "definition": "The energy of the saddle less that of the path's start.", "eV": {"r²SCAN+rVV10": 1.68, "HSE06-D3(BJ)": 1.64, "rev-vdW-DF2": 1.67, "RPBE": 1.71, "ωB97M-V": 1.49}, "agreement": "The slab's 4 methods with dispersion span 0.19 eV, or 11% of r²SCAN+rVV10's value.", "zero_point_term_to_add_eV": {"r²SCAN+rVV10": -0.07}}, {"quantity": "saddle's energy from the gas", "definition": "The energy of the saddle less that of the reactants apart. It's negative where the saddle lies below the gas's level.", "eV": {"r²SCAN+rVV10": 1.14, "HSE06-D3(BJ)": 1.05, "rev-vdW-DF2": 1.26, "RPBE": 1.99, "ωB97M-V": 0.94}, "agreement": "The slab's 4 methods with dispersion agree on the sign, and span 0.32 eV, or 28% of r²SCAN+rVV10's value. RPBE, without dispersion, has the same sign as r²SCAN+rVV10.", "zero_point_term_to_add_eV": {"r²SCAN+rVV10": -0.05}}, {"quantity": "reverse barrier", "definition": "The energy of the saddle less that of the path's end.", "eV": {"r²SCAN+rVV10": 0.59, "HSE06-D3(BJ)": 0.63, "rev-vdW-DF2": 0.6, "RPBE": 0.64, "ωB97M-V": 0.61}, "agreement": "The slab's 4 methods with dispersion span 0.04 eV, or 7% of r²SCAN+rVV10's value.", "zero_point_term_to_add_eV": {"r²SCAN+rVV10": -0.01}}, {"quantity": "largest rise", "definition": "Each method's own largest rise from one state to a later one, between the reactants and the products, among the states that it calculated. In r²SCAN+rVV10 it's from the path's start to the saddle.", "eV": {"r²SCAN+rVV10": 1.68, "HSE06-D3(BJ)": 1.64, "rev-vdW-DF2": 1.67, "RPBE": 1.99, "ωB97M-V": 1.49}, "agreement": "The slab's 4 methods with dispersion span 0.19 eV, or 11% of r²SCAN+rVV10's value.", "zero_point_term_to_add_eV": {"r²SCAN+rVV10": -0.07}}, {"quantity": "adsorption energy", "definition": "The energy of the path's start less that of the reactants apart. It's negative where the gas binds, before it reacts. Only places near the reacting sites were searched.", "eV": {"r²SCAN+rVV10": -0.54, "HSE06-D3(BJ)": -0.58, "rev-vdW-DF2": -0.41, "RPBE": 0.29, "ωB97M-V": -0.55}, "agreement": "The slab's 4 methods with dispersion agree on the sign, and span 0.17 eV, or 31% of r²SCAN+rVV10's value. RPBE, without dispersion, has the opposite sign to r²SCAN+rVV10.", "zero_point_term_to_add_eV": {"r²SCAN+rVV10": 0.02}}, {"quantity": "reaction energy", "definition": "The energy of the products apart less that of the reactants apart. It's negative where the step releases energy. The surface after was relaxed from this path's end, and may not be in its lowest form.", "eV": {"r²SCAN+rVV10": 0.71, "HSE06-D3(BJ)": 0.61, "rev-vdW-DF2": 0.79, "RPBE": 1.26, "ωB97M-V": 0.5}, "agreement": "The slab's 4 methods with dispersion agree on the sign, and span 0.29 eV, or 41% of r²SCAN+rVV10's value. RPBE, without dispersion, has the same sign as r²SCAN+rVV10.", "zero_point_term_to_add_eV": {"r²SCAN+rVV10": -0.06}}, {"quantity": "reaction energy to the lowest product found", "definition": "The same equation's energy, to the lowest product of a separate search over sites and conformers, which a learned potential proposed and DFT relaxed. No path to that product was calculated. This case's series take this value. Its route or site, before it relaxed: at an OH bonded to one Si. In it O98 is bonded to H102, Si74 and Cr113; Cr113 is bonded to C118, C120, C124, C116, C122 and O98. It's the lower of the two in r²SCAN+rVV10, but in RPBE the product of the plain reaction energy lies lower.", "eV": {"r²SCAN+rVV10": 0.65, "HSE06-D3(BJ)": 0.56, "rev-vdW-DF2": 0.75, "RPBE": 1.36, "ωB97M-V": 0.46}, "agreement": "The slab's 4 methods with dispersion agree on the sign, and span 0.29 eV, or 45% of r²SCAN+rVV10's value. RPBE, without dispersion, has the same sign as r²SCAN+rVV10."}, {"quantity": "reaction energy before anything leaves", "definition": "The energy of the path's end less that of the reactants apart.", "eV": {"r²SCAN+rVV10": 0.54, "HSE06-D3(BJ)": 0.43, "rev-vdW-DF2": 0.65, "RPBE": 1.35, "ωB97M-V": 0.33}, "agreement": "The slab's 4 methods with dispersion agree on the sign, and span 0.32 eV, or 59% of r²SCAN+rVV10's value. RPBE, without dispersion, has the same sign as r²SCAN+rVV10.", "zero_point_term_to_add_eV": {"r²SCAN+rVV10": -0.04}}, {"quantity": "desorption energy of what leaves", "definition": "The energy of the products apart less that of the path's end. It includes the surface's relaxation afterwards, and no barrier to it was searched for.", "eV": {"r²SCAN+rVV10": 0.16, "HSE06-D3(BJ)": 0.18, "rev-vdW-DF2": 0.14, "RPBE": -0.09, "ωB97M-V": 0.17}, "agreement": "The slab's 4 methods with dispersion agree on the sign, and span 0.04 eV, or 25% of r²SCAN+rVV10's value. RPBE, without dispersion, has the opposite sign to r²SCAN+rVV10.", "zero_point_term_to_add_eV": {"r²SCAN+rVV10": -0.02}}], "rate_constants": {"about": "log₁₀ of rates in s⁻¹ over one saddle at one site, by harmonic transition-state theory. Each takes its method's energies, and r²SCAN+rVV10's quantum vibrations of the atoms that the zero-point terms cover, with those under 50 cm⁻¹ raised to that. The spread is that of the methods with dispersion. It isn't the whole error, since tunnelling, other paths, anharmonic motion and the other atoms' entropy are left out. None is given where a barrier is too low for the theory, or from a molecule that the method binds by under 3kT. They haven't been checked against measurements, and aren't rates of growth or etching.", "tables": [{"of": "From the gas over the saddle. It's for a free site and an ideal gas at 1 Torr, and holds while adsorbed molecules mostly desorb again. None is given where they would mostly fill the site.", "rates": [{"celsius": 100, "log10_per_second": {"r²SCAN+rVV10": -13.7, "HSE06-D3(BJ)": -12.5, "rev-vdW-DF2": -15.3, "RPBE": -25.2, "ωB97M-V": -11.0}, "spread_in_decades": 4.3}, {"celsius": 200, "log10_per_second": {"r²SCAN+rVV10": -10.3, "HSE06-D3(BJ)": -9.4, "rev-vdW-DF2": -11.6, "RPBE": -19.4, "ωB97M-V": -8.2}, "spread_in_decades": 3.4}, {"celsius": 300, "log10_per_second": {"r²SCAN+rVV10": -8.1, "HSE06-D3(BJ)": -7.3, "rev-vdW-DF2": -9.1, "RPBE": -15.6, "ωB97M-V": -6.3}, "spread_in_decades": 2.8}, {"celsius": 400, "log10_per_second": {"r²SCAN+rVV10": -6.5, "HSE06-D3(BJ)": -5.8, "rev-vdW-DF2": -7.3, "RPBE": -12.9, "ωB97M-V": -5.0}, "spread_in_decades": 2.3}]}, {"of": "From the path's start over the saddle. The molecule can desorb instead, so this doesn't rank gases by how readily they react.", "rates": [{"celsius": 100, "log10_per_second": {"r²SCAN+rVV10": -8.5, "HSE06-D3(BJ)": -7.9, "rev-vdW-DF2": -8.3, "RPBE": null, "ωB97M-V": -5.9}, "spread_in_decades": 2.6}, {"celsius": 200, "log10_per_second": {"r²SCAN+rVV10": -3.7, "HSE06-D3(BJ)": -3.3, "rev-vdW-DF2": -3.6, "RPBE": null, "ωB97M-V": -1.7}, "spread_in_decades": 2.0}, {"celsius": 300, "log10_per_second": {"r²SCAN+rVV10": -0.7, "HSE06-D3(BJ)": -0.3, "rev-vdW-DF2": -0.5, "RPBE": null, "ωB97M-V": 1.0}, "spread_in_decades": 1.7}, {"celsius": 400, "log10_per_second": {"r²SCAN+rVV10": 1.5, "HSE06-D3(BJ)": 1.8, "rev-vdW-DF2": 1.6, "RPBE": null, "ωB97M-V": 2.9}, "spread_in_decades": 1.4}]}, {"of": "Backwards from the path's end over the saddle. The molecule can desorb instead, so this doesn't rank gases by how readily they react.", "rates": [{"celsius": 100, "log10_per_second": {"r²SCAN+rVV10": 4.1, "HSE06-D3(BJ)": 3.7, "rev-vdW-DF2": 4.0, "RPBE": null, "ωB97M-V": 3.9}, "spread_in_decades": 0.4}, {"celsius": 200, "log10_per_second": {"r²SCAN+rVV10": 5.8, "HSE06-D3(BJ)": 5.4, "rev-vdW-DF2": null, "RPBE": null, "ωB97M-V": 5.7}}, {"celsius": 300, "log10_per_second": {"r²SCAN+rVV10": null, "HSE06-D3(BJ)": 6.6, "rev-vdW-DF2": null, "RPBE": null, "ωB97M-V": 6.8}}]}]}, "states": {"about": "All of these are r²SCAN+rVV10's, unless a key names another method. An atom's number is its place in the cell, and a bonded neighbour is any atom within about 1.3 times the sum of the covalent radii, which at a saddle can be a mere contact. Energies count from the surface before the step, with any arriving gas far away. An imaginary wavenumber is from DFT's curvature along a direction that the optimiser's model gave, so its size is a lower limit. Stiff vibrations are the harmonic ones above 1300 cm⁻¹, of the atoms around the reacting bonds alone. A slab's gap and edges are those of the whole thin slab at its k-points, surface states and underside included, so they aren't the material's own. Where a molecule has no bound empty level, its LUMO is a state of its box. The dipole is the whole cell's, and is positive where its positive end is on top.", "in_order": [{"state": "the surface before the step", "is": "a minimum", "stiff_vibrations_per_cm": [3799], "bonded_neighbours_Å": {"O105": "H109 0.96, Si81 1.63"}, "bader_charges_e": {"O105": -1.45}, "gap_eV": {"r²SCAN+rVV10": 6.72, "HSE06-D3(BJ)": 7.77}, "band_edges_from_the_vacuum_eV": {"r²SCAN+rVV10": {"highest_filled": -8.31, "lowest_empty": -1.59}, "HSE06-D3(BJ)": {"highest_filled": -9.17, "lowest_empty": -1.4}}, "dipole_e_Å": -0.08}, {"state": "the arriving gas", "is": "a molecule of CrC₆O₆", "lengths_Å": {"Cr113–C118": 1.89}, "stiff_vibrations_per_cm": [2047, 2047, 2047, 2071, 2071, 2164], "bonded_neighbours_Å": {"Cr113": "C120 1.89, C124 1.89, C118 1.89, C116 1.89, C114 1.89, C122 1.90", "C118": "O119 1.14, Cr113 1.89"}, "bader_charges_e": {"Cr113": 1.27, "C118": 0.97}, "homo_lumo_gap_eV": {"r²SCAN+rVV10": 4.34, "HSE06-D3(BJ)": 5.24}}, {"state": "the path's start", "is": "a minimum", "energy_eV": -0.54, "lengths_Å": {"Cr113–O105": 3.92, "Cr113–C118": 1.9}, "stiff_vibrations_per_cm": [2027, 2037, 2049, 2063, 2067, 2161, 3794], "bonded_neighbours_Å": {"O105": "H109 0.96, Si81 1.62", "Cr113": "C122 1.89, C116 1.89, C114 1.89, C118 1.90, C120 1.90, C124 1.90", "C118": "O119 1.14, Cr113 1.90"}, "bader_charges_e": {"O105": -1.45, "Cr113": 1.27, "C118": 0.98, "sum over the atoms from the gas": -0.02}, "gap_eV": {"r²SCAN+rVV10": 4.25, "HSE06-D3(BJ)": 5.15}, "dipole_e_Å": -0.05}, {"state": "the saddle", "is": "a saddle", "energy_eV": 1.14, "lengths_Å": {"Cr113–O105": 2.95, "Cr113–C118": 3.01}, "angles_deg": {"C118–Cr113–O105": 63}, "imaginary_wavenumber_per_cm": 97, "stiff_vibrations_per_cm": [1971, 2006, 2024, 2051, 2125, 2166, 3759], "bonded_neighbours_Å": {"O105": "H109 0.97, Si81 1.63", "Cr113": "C114 1.82, C122 1.87, C124 1.89, C116 1.90, C120 1.91", "C118": "O119 1.13"}, "bader_charges_e": {"O105": -1.45, "Cr113": 1.28, "C118": 1.18}, "gap_eV": {"r²SCAN+rVV10": 2.24, "HSE06-D3(BJ)": 3.26}, "dipole_e_Å": -0.28}, {"state": "the path's end", "is": "a minimum", "energy_eV": 0.54, "lengths_Å": {"Cr113–O105": 2.19, "Cr113–C118": 4.87}, "stiff_vibrations_per_cm": [1965, 1980, 2009, 2046, 2125, 2185, 3700], "bonded_neighbours_Å": {"O105": "H109 0.97, Si81 1.65, Cr113 2.19", "Cr113": "C114 1.83, C122 1.87, C116 1.88, C120 1.90, C124 1.91, O105 2.19", "C118": "O119 1.13"}, "bader_charges_e": {"O105": -1.44, "Cr113": 1.3, "C118": 1.22}, "gap_eV": {"r²SCAN+rVV10": 2.74, "HSE06-D3(BJ)": 3.74}, "dipole_e_Å": -0.36}, {"state": "the surface after the step", "is": "a minimum", "lengths_Å": {"Cr113–O105": 2.18}, "stiff_vibrations_per_cm": [1967, 1979, 2011, 2047, 2125, 3695], "bonded_neighbours_Å": {"O105": "H109 0.97, Si81 1.65, Cr113 2.18", "Cr113": "C114 1.83, C122 1.87, C116 1.87, C120 1.90, C124 1.91, O105 2.18"}, "bader_charges_e": {"O105": -1.44, "Cr113": 1.3}, "gap_eV": {"r²SCAN+rVV10": 2.75, "HSE06-D3(BJ)": 3.75}, "band_edges_from_the_vacuum_eV": {"r²SCAN+rVV10": {"highest_filled": -6.05, "lowest_empty": -3.3}, "HSE06-D3(BJ)": {"highest_filled": -6.57, "lowest_empty": -2.82}}, "dipole_e_Å": -0.39}, {"state": "the leaving gas", "is": "a molecule of CO", "stiff_vibrations_per_cm": [2196], "bonded_neighbours_Å": {"C118": "O119 1.13"}, "bader_charges_e": {"C118": 1.21}, "homo_lumo_gap_eV": {"r²SCAN+rVV10": 7.82, "HSE06-D3(BJ)": 9.19}}]}, "structures": {"about": "Positions in Å of the reacting groups and the atoms that hold them, with the vacuum along +z. The slab is periodic in its plane, so two bonded atoms may be printed a cell apart. The minima and saddles are r²SCAN+rVV10's.", "the path's start": "Si81 5.07 12.23 12.77; O105 4.96 11.55 14.24; H109 4.79 10.61 14.27; Cr113 6.95 13.72 16.83; C114 8.22 13.10 18.09; O115 8.99 12.74 18.85; C116 6.20 14.80 18.18; O117 5.75 15.45 19.01; C118 5.64 14.38 15.63; O119 4.82 14.80 14.95; C120 5.77 12.30 17.27; O121 5.06 11.44 17.52; C122 8.10 15.12 16.31; O123 8.79 15.98 15.99; C124 7.75 12.58 15.53; O125 8.27 11.86 14.81", "the saddle": "Si81 5.09 12.21 12.79; O105 4.98 11.54 14.27; H109 4.88 10.58 14.29; Cr113 6.55 12.80 16.43; C114 7.77 12.81 17.78; O115 8.55 12.82 18.63; C116 5.30 13.48 17.69; O117 4.62 13.89 18.51; C118 4.45 14.50 15.11; O119 4.23 15.60 15.26; C120 6.06 11.01 16.87; O121 5.83 9.93 17.14; C122 7.13 14.52 15.98; O123 7.55 15.57 15.74; C124 7.90 12.12 15.30; O125 8.80 11.72 14.72", "the path's end": "Si81 5.10 12.19 12.70; O105 4.98 11.43 14.16; H109 4.89 10.46 14.13; Cr113 5.31 12.33 16.12; C114 5.59 13.00 17.80; O115 5.77 13.43 18.86; C116 3.50 12.83 16.17; O117 2.41 13.18 16.19; C118 3.39 16.79 15.85; O119 3.85 17.79 15.60; C120 4.95 10.65 16.96; O121 4.75 9.68 17.53; C122 5.73 14.05 15.51; O123 6.01 15.14 15.27; C124 7.15 11.88 15.91; O125 8.26 11.65 15.77"}, "run_times": ["search for the step's paths with the learned potential PET-MAD and D3(BJ) (125 atoms): 3,618 s on 16 vCPUs (Intel Xeon).", "first guesses at the step's saddles with the learned potential PET-MAD and D3(BJ) (125 atoms): 418 s on 16 vCPUs (AMD EPYC).", "searches for saddles and their ends with a learned potential, and not DFT, 3 runs (125 atoms): 51 to 282 s each on one shared H100.", "turning groups about their bonds, with no energies: 3 s on 4 vCPUs (AMD EPYC).", "relaxations with a learned potential, and not DFT, 2 runs (123 to 125 atoms): 36 to 40 s each on one shared H100.", "checks of the proposed structures with the learned potential PET-MAD and D3(BJ), 2 runs (125 atoms): 44 to 205 s each on 8 vCPUs (Intel Xeon).", "r²SCAN+rVV10 relaxation in our DFT code, with the learned potential PET-MAD choosing the steps, 10 runs (112 to 125 atoms): 40 to 533 s each on 16 vCPUs (AMD EPYC, Intel Xeon).", "r²SCAN+rVV10 single point in our DFT code, with a search for lower electronic states, 13 runs (112 to 125 atoms): 43 to 246 s each on 16 vCPUs (AMD EPYC, AMD EPYC 9755, Intel Xeon, Intel Xeon 6975P-C).", "r²SCAN+rVV10 relaxation of a molecule in our DFT code, with the learned potential PET-MAD choosing the steps, 2 runs (2 to 13 atoms): 20 to 69 s each on 8 vCPUs (Intel Xeon).", "r²SCAN+rVV10 single point of a molecule in our DFT code, with a search for lower electronic states, 2 runs (2 to 13 atoms): 18 to 111 s each on 8 vCPUs (AMD EPYC 9755).", "r²SCAN+rVV10 search for saddles and their ends in our DFT code, with the learned potential PET-MAD choosing the steps (125 atoms): 4,197 s on 16 vCPUs (Intel Xeon).", "search for the lowest product with the learned potential PET-MAD and D3(BJ) (125 atoms): 753 s on 16 vCPUs (AMD EPYC).", "rev-vdW-DF2 single point in our DFT code, with a search for lower electronic states, 2 runs (112 to 123 atoms): 34 to 91 s each on 16 vCPUs (AMD EPYC, Intel Xeon).", "RPBE single point in our DFT code, with a search for lower electronic states, 2 runs (112 to 123 atoms): 29 to 45 s each on 16 vCPUs (AMD EPYC, Intel Xeon).", "HSE06-D3(BJ) single point in our DFT code, with a search for lower electronic states (123 atoms): 15 s on one H100.", "ωB97M-V single point in our DFT code, with a search for lower electronic states (123 atoms): 1,122 s on 16 vCPUs (Intel Xeon).", "rev-vdW-DF2 single point of a molecule in our DFT code, with a search for lower electronic states, 2 runs (2 to 13 atoms): 16 to 26 s each on 8 vCPUs (AMD EPYC).", "RPBE single point of a molecule in our DFT code, with a search for lower electronic states, 2 runs (2 to 13 atoms): 7 to 16 s each on 8 vCPUs (AMD EPYC).", "HSE06-D3(BJ) single point of a molecule in our DFT code, with a search for lower electronic states (13 atoms): 12 s on one H100.", "ωB97M-V single point of a molecule in our DFT code, with a search for lower electronic states (13 atoms): 30 s on one H100.", "HSE06-D3(BJ) single point of a molecule in our DFT code, with a search for lower electronic states (2 atoms): 12 s on 8 vCPUs (AMD EPYC).", "ωB97M-V single point of a molecule in our DFT code, with a search for lower electronic states (2 atoms): 34 s on 8 vCPUs (AMD EPYC).", "HSE06-D3(BJ) single point in our DFT code, with a search for lower electronic states (112 atoms): 18 s on one H200.", "ωB97M-V single point in our DFT code, with a search for lower electronic states (112 atoms): 29 s on one H200.", "rev-vdW-DF2 single points on 4 structures in our DFT code, with a search for lower electronic states (125 atoms): 222 s on 16 vCPUs (AMD EPYC).", "RPBE single points on 4 structures in our DFT code, with a search for lower electronic states (125 atoms): 308 s on 16 vCPUs (Intel Xeon).", "HSE06-D3(BJ) single points on 4 structures in our DFT code, with a search for lower electronic states (125 atoms): 1,850 s on 16 vCPUs (Intel Xeon).", "a run of our DFT code that needed more memory (123 atoms): 561 s on 16 vCPUs (AMD EPYC).", "ωB97M-V single points on 4 structures in our DFT code, with a search for lower electronic states (125 atoms): 237 s on one H100.", "r²SCAN+rVV10 force constants by finite differences in our DFT code, 5 runs (112 to 125 atoms): 117 to 3,143 s each on 16 vCPUs (AMD EPYC, Intel Xeon).", "r²SCAN+rVV10 force constants by finite differences in our DFT code, 2 runs (2 to 13 atoms): 35 to 668 s each on 8 vCPUs (AMD EPYC, Intel Xeon)."]}